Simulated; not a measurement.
{"material": "amorphous Si₇₄H₂₀N₆ at 2.265 g/cm³", "nominal_atomic_percent": {"H": 20.0, "N": 6.0, "Si": 74.0}, "how_its_cells_were_made": "Learned potentials (NEPs) cooled 6 melts of about 115 atoms (starting temperature 2100 to 2300 K) at 19 to 300 K/ps, at the stated density. Of several coolings of each, the amorphous one of lowest energy was annealed by the learned potential PET-MAD. The amorphous ones were 5 from NEP89 and 1 from the NEP fitted to PBEsol. VASP, in r²SCAN+rVV10 without spin, then relaxed each glass's atoms at 0 K. Springs hindered gas molecules from forming while it was hot. The density is an input. So fast a quench leaves far more dangling bonds than a real film has, and the composition may really crystallise or unmix.", "cell": "Number 5 of 6. One cell's values scatter about the glass's.", "atoms_in_the_cell": {"H": 23, "N": 7, "Si": 86}, "structure": {"method": "A learned potential's quench, last relaxed in r²SCAN+rVV10 by our DFT code.", "cubic_cell_side_angstrom": 12.297, "positions_angstrom": {"H": [[11.7, 6.25, 10.73], [8.52, 10.87, 4.53], [12.0, 0.29, 2.14], [5.81, 0.28, 12.11], [3.49, 9.73, 3.0], [7.69, 0.29, 6.38], [6.26, 7.79, 3.02], [6.33, 2.54, 11.61], [11.52, 10.82, 7.12], [12.14, 2.11, 3.86], [9.38, 11.89, 8.13], [9.25, 4.58, 11.96], [8.67, 8.72, 11.18], [7.23, 4.69, 2.61], [1.24, 0.24, 3.26], [8.15, 2.08, 11.15], [6.55, 3.01, 1.61], [11.12, 11.67, 8.86], [8.59, 8.36, 3.86], [8.6, 10.11, 7.18], [11.06, 3.42, 11.35], [11.36, 5.13, 1.89], [10.89, 7.69, 3.58]], "N": [[1.73, 4.98, 11.49], [2.31, 6.41, 9.08], [3.59, 5.48, 1.15], [2.71, 4.2, 7.17], [4.39, 5.49, 10.8], [2.45, 7.69, 11.55], [5.41, 7.68, 8.6]], "Si": [[11.27, 5.99, 5.79], [10.73, 6.22, 9.59], [11.92, 8.05, 2.55], [5.37, 6.42, 7.31], [11.84, 2.58, 10.38], [3.35, 6.87, 2.21], [5.21, 6.85, 3.52], [2.85, 2.63, 3.86], [6.6, 6.99, 0.53], [1.64, 10.29, 0.76], [11.42, 11.34, 4.08], [8.75, 1.27, 3.13], [8.98, 6.99, 1.31], [4.53, 0.32, 7.02], [11.65, 9.96, 5.91], [8.72, 0.19, 9.34], [5.48, 2.41, 6.34], [3.6, 1.68, 0.4], [10.99, 2.88, 8.25], [6.79, 0.18, 0.94], [3.55, 2.29, 10.43], [4.84, 10.54, 10.66], [8.62, 1.29, 0.03], [7.34, 4.09, 9.35], [0.22, 11.49, 9.35], [4.68, 7.71, 5.54], [2.37, 7.59, 5.96], [5.18, 2.79, 4.05], [8.44, 9.55, 8.56], [3.63, 11.58, 0.44], [11.56, 1.23, 4.94], [4.41, 4.28, 7.5], [4.97, 5.24, 0.14], [5.44, 9.05, 0.18], [6.01, 11.05, 3.77], [6.87, 11.08, 9.44], [7.77, 7.15, 10.9], [8.81, 9.39, 1.85], [9.79, 4.64, 4.57], [8.68, 2.35, 8.55], [6.43, 1.0, 3.12], [11.69, 5.05, 7.86], [0.39, 9.16, 9.29], [3.63, 0.32, 9.19], [7.16, 7.66, 8.73], [4.91, 4.12, 9.79], [6.69, 10.26, 1.69], [8.2, 8.07, 5.28], [1.98, 4.84, 0.9], [1.11, 5.79, 4.93], [6.31, 4.84, 3.78], [9.88, 11.96, 11.3], [5.67, 10.69, 7.47], [2.57, 11.62, 6.04], [6.24, 9.49, 5.56], [1.86, 2.65, 1.67], [12.12, 1.46, 1.22], [10.33, 8.09, 6.35], [9.93, 2.51, 1.5], [1.63, 0.31, 7.94], [3.22, 8.53, 0.64], [11.15, 7.99, 0.34], [1.58, 9.63, 5.21], [2.25, 8.0, 8.31], [0.74, 10.05, 2.99], [3.93, 11.16, 2.78], [9.92, 4.85, 2.22], [7.86, 5.71, 5.32], [2.77, 6.2, 10.75], [1.16, 6.3, 2.65], [10.51, 8.37, 8.71], [1.68, 4.91, 8.41], [12.06, 0.46, 11.32], [8.92, 5.21, 10.65], [4.36, 9.11, 8.76], [9.68, 9.72, 12.02], [7.76, 1.78, 6.52], [0.36, 1.97, 6.83], [5.56, 3.0, 0.49], [7.58, 5.66, 7.62], [1.61, 3.63, 10.35], [9.3, 11.24, 3.29], [0.9, 8.56, 11.51], [1.78, 3.65, 5.78], [2.54, 0.33, 3.98], [9.47, 2.33, 5.04]]}}, "density": {"method": "It's an input.", "g_per_cm3": 2.26}, "pressure": {"method": "The static pressure at that density, in r²SCAN+rVV10 by our DFT code.", "known_error": "It was within 1.5 GPa of VASP's in 19 films. It depends on the quench, and isn't a prediction of a deposited film's stress.", "gpa": 1.6}, "thermal_conductivity": {"method": "Calculated by the harmonic theory of Allen and Feldman, in r²SCAN+rVV10 without spin, by our plane-wave PAW DFT code. That relaxed the cell's atoms again at its volume, to 0.003 eV/Å, and found its force constants by perturbation theory, at 500 eV and the k-point (¼, ¼, ¼). They were interpolated to 4×4×4 wavevectors. The long-ranged forces of the Born charges are left out in this cell, where the filled and empty levels at that k-point, which may be a defect's, lie within 0.5 eV, and the levels there are smeared by 0.05 eV. A mode's diffusivity sums its couplings to the others by the heat flux, and we gave that sum's delta function a Gaussian's standard deviation of 1.2 meV, which is four spacings of the lower half of the modes. The modes have Bose–Einstein statistics, and the structure is frozen at every temperature. Anharmonicity, the long free paths of sound waves, any electrons' heat and a film's interfaces are left out.", "known_error": "It failed its check, and can read far too low. For 17 films of silicon nitride, silicon and carbon at room temperature, it gave a median 0.7 of the measured value, and 0.4 to 1.0 for eight in ten. It told them apart no better than one constant does. Hydrogenated silicon came out at a third of the measured value, and a bulk diamond-like carbon at under a tenth. Three carbon films read 0.8 to 1.5 at room temperature, and 0.4 to 0.9 at 100 K.", "cautions": ["Some of these results are doubtful; see the notes after them."], "at_300_k_w_per_m_k": 0.659, "along_x_y_and_z_at_300_k_w_per_m_k": [0.671, 0.7, 0.605], "by_temperature_w_per_m_k": {"100 K": 0.395, "150 K": 0.516, "200 K": 0.588, "250 K": 0.631, "300 K": 0.659, "400 K": 0.69, "500 K": 0.706, "600 K": 0.715}, "notes_on_the_results": {"cautions": ["In this cell, halving or doubling the Gaussian changes the value at 300 K by 10%.", "In this cell, halving or doubling the Gaussian changes the value at 100 K by 17%."]}}, "run_times": ["r²SCAN+rVV10 relaxation, perturbation theory and Allen–Feldman sums in our DFT code (116 atoms): 1,637 s on 16 vCPUs (AMD EPYC)."]}